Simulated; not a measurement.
{"title": "the first reaction of H• near the Ge–Si dimer bond of (*Si)₂(*SiCl)GeCl, on Si₀.₅Ge₀.₅(100)-(2×1), with one Cl on each dimer atom, at site 2", "sort": "an etchant's first reaction at a bond", "process": "chemical etching, by neutral molecules or atoms in a vacuum, with no ions, light or solvent", "equation": "the surface + H(g) → H (on its neighbour Si53), with the surface's Ge45–Si53 parted", "notation": "A star marks an atom that is bound to the rest of the solid, a dot a dangling bond, and (g) one molecule or atom in the gas.", "surface": "Si₀.₅Ge₀.₅(100)-(2×1), with one Cl on each dimer atom.", "molecules": ["H, hydrogen atom"], "method": {"slab": "The slab was cut from the bulk crystal, with 7 atomic layers and an H-capped back. The lowest 2 layers and their H are held. For this record DFT relaxed all but the 32 held atoms of the slab's 80 (Ge₂₈Si₂₈H₁₆Cl₈), in a periodic cell of 11.07 by 11.07 Å at 90° (1.22 nm²) that is 25 Å high.", "dft": "Plane-wave PAW DFT, with a cutoff of 510 eV (around which the plane waves fade out), a 2×2 mesh of k-points shifted from Γ by 0.5 and 0.5 of a step, Gaussian smearing of 0.01 eV and a dipole correction. Each gas is one molecule in a box, at the same cutoff. Structures were converged on r²SCAN+rVV10's own forces, to 0.03 eV/Å unless a doubt says otherwise, by our optimiser, in which a learned potential only chooses the next point. Each energy is then a single point with a search for lower electronic states, magnetic ones included. The values in HSE06-D3(BJ), rev-vdW-DF2 and RPBE are such single points on r²SCAN+rVV10's structures, and not those methods' own minima or saddles. RPBE has no dispersion term, so can put a state that dispersion binds, as it does a large adsorbed molecule, far too high.", "search": "Paths were searched with the potential PET-MAD (PET-MAD-S 1.6, learned from r²SCAN without spin), with D3(BJ) added. From 2 choices of reacting atoms it relaxed 80 poses with the bonds half made, tried to climb from 5 of them to saddles, and drove the bonds from 26 other starts, and found 0 paths. The choices were of these sorts: at the reacting atom; at its neighbour. One of the lowest paths was then tried in DFT. A lower path, or another reaction altogether, may exist. Any barrier between the gas and the path's start wasn't searched for in DFT. Beside those counts, a second search from 26 new starts, with another learned potential, offered DFT one further path. The path that is given came from it. Paths that begin after some other reaction were refused.", "clusters": "A value “on a cluster” is the slab's in HSE06-D3(BJ), plus the named method's less HSE06-D3(BJ)'s on H16ClGe4Si5, which is cut from each structure around the reacting atoms, with H on its 15 cut bonds. A gas is its own cluster. Those runs are the DFT code's, all-electron and scalar-relativistic, with the functionals in x2c-TZVPPall with added diffuse functions, and with no counterpoise correction. Whatever the cluster leaves out, such as most of a molecule's binding by dispersion, stays the hybrid's. As a test of the cut, the change from r²SCAN+rVV10 to HSE06-D3(BJ) in the reaction energy differs by 0.01 eV between cluster and slab, or 1% of that value.", "zero_point_terms": "They are harmonic, from the vibrations of 6 atoms at and around the reacting bonds, with all the others held.", "warnings": "The optimiser's points go through the program's interface for dynamics, which can warn of a trajectory's energy whenever the search jumps to an unrelated structure. A real change of electronic state at a given structure shows against its single point, and is then listed as a doubt."}, "known_errors": ["For five abstractions of H from silanes and germane by H or Br atoms in the gas, whose measured activation energies are 0.03 to 0.22 eV, r²SCAN+rVV10 and HSE06-D3(BJ) gave no barrier, and CCSD(T) on r²SCAN+rVV10's paths was 67% too low, so all missed our mark. The highest step of one atom's removal didn't predict the measured activation energies of eight whole etches of Si and SiO₂, and missed our mark. Three of those, all by halogens or their atoms, had a stage for which no path to a stable product was found, and the other five were off by 0.8 eV on average (about 80%).", "In a random 44 steps with a whole barrier, a harder search from another seed moved that by a mean 0.04 eV (3%), and lowered no highest saddle by over 0.05 eV, but in two it found only a barrier 0.3 or 0.5 eV (5 or 48%) higher. Of eight with a partial or stray path, it lowered one by 1.05 eV (75% of those barriers' mean). Of 11 with no barrier, it gave a saddle in one. ", "Energies are electronic ones, extrapolated to no smearing, with no zero-point, thermal or entropy terms and no spin–orbit coupling. They hold for this slab and coverage, and the slab's size wasn't varied for this case.", "Only this bond was searched, so the etchant may react more easily at another. "], "doubts": ["Semilocal DFT spreads an unpaired electron too widely, which usually lowers a radical's barriers, and can remove them.", "The alloy is one random arrangement, with each layer half Ge and every dimer Si–Ge, whereas Ge gathers at a real face.", "Some of these results are doubtful; see the notes after them."], "reacting_bonds": {"mechanism_searched": "A search for the cleavage of just this bond found no path from the whole etchant and surface. So this one asked only for the radical's binding to either of its atoms, and the equation tells what followed.", "how_the_search_began": "at its neighbour", "bonds_to_form": ["Si53–H81"]}, "outcome": "No barrier was found along this path. DFT followed it downhill to the reacted state. It starts 0.07 eV below the reactants apart, with the gas's nearest atom 3.2 Å from one of the surface's.", "values": [{"quantity": "barrier from the path's start to its end", "definition": "No saddle was found, in r²SCAN+rVV10. The other methods didn't test that.", "eV": {"r²SCAN+rVV10": 0.0}}, {"quantity": "reaction energy", "definition": "The energy of the path's end less that of the reactants apart. It's negative where the step releases energy. The product is the minimum in which this path ends, and may not be the lowest.", "eV": {"r²SCAN+rVV10": -1.14, "HSE06-D3(BJ)": -1.03, "RPBE": -0.92, "ωB97M-V on a cluster": -1.15}, "zero_point_term_to_add_eV": {"r²SCAN+rVV10": 0.21}}], "notes": ["RPBE's values are less sure, since the program warned of the path's end (changed spin)."], "states": {"about": "All of these are r²SCAN+rVV10's, unless a key names another method. An atom's number is its place in the cell, and a bonded neighbour is any atom within about 1.3 times the sum of the covalent radii, which at a saddle can be a mere contact. Energies count from the surface before the step, with any arriving gas far away. Stiff vibrations are the harmonic ones above 1300 cm⁻¹, of the atoms around the reacting bonds alone. Bader's charges are left out where their basins were doubtful, and on a slab with covalent bonds between like atoms, where their signs can mislead. Löwdin's are on another scale, and are too positive by the electrons that their orbitals miss, as their mean shows. Atoms' moments are Hirshfeld's. A slab's gap and edges are those of the whole thin slab at its k-points, surface states and underside included, so they aren't the material's own. Those points omit Γ, so they can overstate even the slab's gap, and serve only to compare states. The dipole is the whole cell's, and is positive where its positive end is on top.", "in_order": [{"state": "the surface before the step", "is": "a minimum", "bonded_neighbours_Å": {"Si53": "Cl77 2.04, Ge46 2.38, Ge45 2.39, Ge50 2.46"}, "loewdin_charges_e": {"Si53": 0.45, "mean of all atoms": 0.04}, "gap_eV": {"r²SCAN+rVV10": 1.48, "HSE06-D3(BJ)": 1.89}, "band_edges_from_the_vacuum_eV": {"r²SCAN+rVV10": {"highest_filled": -6.31, "lowest_empty": -4.84}, "HSE06-D3(BJ)": {"highest_filled": -6.61, "lowest_empty": -4.72}}, "dipole_e_Å": -0.9}, {"state": "the arriving gas", "is": "an atom of H", "bonded_neighbours_Å": {"H81": "none"}, "loewdin_charges_e": {"H81": 0.0, "mean of all atoms": 0.0}, "moments_muB": {"molecule": 1.0, "H81": 1.0}}, {"state": "the path's start", "is": "no minimum, but the point from which DFT's free relaxation began, as the potential's search placed it", "energy_eV": -0.07, "lengths_Å": {"Si53–H81": 4.4}}, {"state": "the path's end", "is": "a minimum", "energy_eV": -1.14, "lengths_Å": {"Si53–H81": 1.49}, "stiff_vibrations_per_cm": [2184], "bonded_neighbours_Å": {"Si53": "H81 1.49, Cl77 2.05, Ge46 2.41, Ge50 2.42", "H81": "Si53 1.49"}, "loewdin_charges_e": {"Si53": 0.52, "H81": -0.05, "mean of all atoms": 0.04}, "moments_muB": {"cell": 1.0, "Ge45": 0.45}, "gap_eV": {"r²SCAN+rVV10": 0.52, "HSE06-D3(BJ)": 0.85}, "dipole_e_Å": -0.89, "other_bonds_since_the_reactants": "Ge45–Si53 parted"}]}, "structures": {"about": "Positions in Å of the reacting groups and the atoms that hold them, with the vacuum along +z. The minima and saddles are r²SCAN+rVV10's. The slab is periodic in its plane, so two bonded atoms may be printed a cell apart.", "the path's start": "Ge45 9.65 4.23 13.86; Ge46 12.36 6.96 13.92; Ge50 8.81 7.78 15.09; Si53 10.55 6.03 15.15; Cl77 11.02 5.54 17.08; H81 11.00 8.34 18.86", "the path's end": "Ge45 9.67 4.20 13.81; Ge46 12.32 6.96 13.98; Ge50 8.73 7.86 15.14; Si53 10.76 6.72 15.81; Cl77 10.75 4.98 16.88; H81 11.22 7.75 16.78"}, "notes_on_the_results": {"doubts": ["By the path's end, Ge45–Si53 parted too. The search didn't ask for that, and the energies include it.", "The program warned of the electronic state or energy of the path's end (changed spin)."]}, "run_times": ["search for the step's paths with the learned potential PET-MAD and D3(BJ), 2 runs (81 atoms): 1,131 to 3,332 s each on 16 vCPUs (AMD EPYC).", "starts for a second search with the learned potential PET-MAD and D3(BJ), 2 runs (81 atoms): 72 to 157 s each on 8 vCPUs (AMD EPYC, Intel Xeon).", "searches for saddles and their ends with a learned potential, and not DFT, 2 runs (81 atoms): 37 to 101 s each on one shared H100.", "search for the lowest product with the learned potential PET-MAD and D3(BJ) (81 atoms): 161 s on 16 vCPUs (AMD EPYC).", "r²SCAN+rVV10 relaxation, with the learned potential PET-MAD choosing the steps, 8 runs (80 to 81 atoms): 36 to 879 s each on 16 vCPUs (AMD EPYC, Intel Xeon).", "r²SCAN+rVV10 single point, with a search for lower electronic states, 10 runs (80 to 81 atoms): 76 to 714 s each on 16 vCPUs (AMD EPYC, Intel Xeon).", "r²SCAN+rVV10 relaxation of a molecule in the DFT code, with the learned potential PET-MAD choosing the steps (1 atoms): 36 s on 8 vCPUs (AMD EPYC).", "r²SCAN+rVV10 single point of a molecule in the DFT code, with a search for lower electronic states (1 atoms): 39 s on 8 vCPUs (AMD EPYC).", "rev-vdW-DF2 single point of a molecule in the DFT code, with a search for lower electronic states (1 atoms): 11 s on 8 vCPUs (AMD EPYC).", "RPBE single point of a molecule in the DFT code, with a search for lower electronic states (1 atoms): 8 s on 8 vCPUs (AMD EPYC).", "HSE06-D3(BJ) single point of a molecule in the DFT code, with a search for lower electronic states (1 atoms): 8 s on 8 vCPUs (AMD EPYC).", "rev-vdW-DF2 single point, with a search for lower electronic states, 4 runs (80 to 81 atoms): 83 to 1,620 s each on 16 vCPUs (AMD EPYC, Intel Xeon).", "RPBE single point, with a search for lower electronic states, 4 runs (80 to 81 atoms): 56 to 107 s each on 16 vCPUs (AMD EPYC, Intel Xeon).", "HSE06-D3(BJ) single point, with a search for lower electronic states (80 atoms): 16 s on one H200.", "HSE06-D3(BJ) single point, with a search for lower electronic states, 3 runs (81 atoms): 599 to 839 s each on 16 vCPUs (AMD EPYC, AMD EPYC 9755, Intel Xeon).", "r²SCAN+rVV10 force constants by finite differences in the DFT code, 4 runs (80 to 81 atoms): 425 to 1,510 s each on 16 vCPUs (AMD EPYC, Intel Xeon).", "r²SCAN+rVV10 force constants by finite differences in the DFT code (1 atoms): 29 s on 8 vCPUs (AMD EPYC).", "single points on a second search's paths with the learned potential PET-MAD and D3(BJ) (81 atoms): 20 s on 4 vCPUs (Intel Xeon).", "r²SCAN+rVV10 search for saddles and their ends in the DFT code, with the learned potential PET-MAD choosing the steps (81 atoms): 1,907 s on 16 vCPUs (AMD EPYC).", "single points of a molecule or a capped cluster in HSE06-D3(BJ), ωB97M-V, r²SCAN+rVV10, in a triple-zeta basis, in the DFT code, 3 runs (1 to 26 atoms): 4 to 212 s each on 8 vCPUs (AMD EPYC, Intel Xeon).", "search for open lines to the bond with the learned potential PET-MAD and D3(BJ) (81 atoms): 235 s on 16 vCPUs (AMD EPYC).", "r²SCAN+rVV10 search for a direct attack in the DFT code, with the learned potential PET-MAD choosing the steps, 5 runs (81 atoms): 1,669 to 3,787 s each on 16 vCPUs (Intel Xeon).", "search for an intact product with the learned potential PET-MAD and D3(BJ) (81 atoms): 227 s on 16 vCPUs (AMD EPYC)."]}